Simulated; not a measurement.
{"formula": "NdMg3", "space_group": "Fm-3m", "property": "Bader charges", "method": {"name": "r²SCAN, with Bader's analysis of the density", "program": "our DFT code", "known_error": "In our tests on ten compounds of lanthanides with 4f in the core, our DFT code's charge on the lanthanide was 0.03 to 0.08 e higher than VASP's, and no other element's differed by more."}, "notes": ["Sites are numbered by element in the order of the structure's list, and are given only where an element's atoms differ by 0.05 e or more.", "A Bader charge is not an oxidation state: in a salt it's usually smaller, and in an alloy it also counts how the atoms share the space.", "Our own script averages the atoms' charges, and gives any maximum of the density on a bond between two like atoms of a non-metal or metalloid to those atoms.", "Electrons between the atoms, as in an electride, count as an atom's unless the density has a maximum there.", "The remaining notes are on the crystal's structure and ground state.", "Nd is calculated as trivalent, with its 4f electrons held in the core, so their moment and levels are left out. Its PAW file is pslibrary's, regenerated with an added f projector that was set by agreement with VASP."], "values": {"mean_charges_e": {"Nd": 0.51, "Mg": -0.17}, "charges_of_unlike_sites_e": {"Mg1": 1.02, "Mg2": -0.76}, "mean_basin_volumes_Å3": {"Nd": 30.0, "Mg": 23.8}}, "structure": {"cell": {"a": 7.403}, "sites": [["Nd", "4a", 0, 0, 0], ["Mg", "4b", 0.5, 0.5, 0.5], ["Mg", "8c", 0.25, 0.25, 0.25]], "relaxed_in": "r²SCAN", "starting_structure": "a measured one from the Crystallography Open Database"}, "ground_state": {"method": "r²SCAN", "program": "our DFT code", "energy_above_hull_meV_per_atom": 0, "magnetic_order_without_4f_moments": "none"}, "run_times": {"this_property": ["Our DFT code, r²SCAN single point with Bader charges (4 atoms, 13×13×13 k-mesh): 8 s on 4 vCPUs (AMD EPYC)."]}}